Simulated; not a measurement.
{"formula": "LaPd2Cu", "space_group": "Pnma", "property": "Bader charges", "method": {"name": "r²SCAN, with Bader's analysis of the density", "program": "our DFT code", "known_error": "In our tests on over 100 crystals, our DFT code's and VASP's mean charges of an element differed by 0.01 e in the median, and by about 0.3 e at most, in perchlorates, where our DFT code's match a calculation with all the electrons."}, "notes": ["A Bader charge is not an oxidation state: in a salt it's usually smaller, and in an alloy it also counts how the atoms share the space.", "Our own script averages the atoms' charges, and gives any maximum of the density on a bond between two like atoms of a non-metal or metalloid to those atoms.", "Electrons between the atoms, as in an electride, count as an atom's unless the density has a maximum there."], "values": {"mean_charges_e": {"La": 1.53, "Pd": -0.71, "Cu": -0.11}, "mean_basin_volumes_Å3": {"La": 20.6, "Pd": 20.4, "Cu": 13.4}}, "structure": {"cell": {"a": 7.51, "b": 7.199, "c": 5.533}, "sites": [["La", "4c", 0.0335, 0.25, 0.1282], ["Pd", "8d", 0.1737, 0.0499, 0.599], ["Cu", "4c", 0.3838, 0.25, 0.8554]], "relaxed_in": "r²SCAN", "starting_structure": "a calculated one from the Alexandria database"}, "ground_state": {"method": "r²SCAN", "program": "our DFT code", "energy_above_hull_meV_per_atom": 21, "magnetic_order": "none"}, "run_times": {"this_property": ["Our DFT code, r²SCAN single point with Bader charges (16 atoms, 300 k-points): 25 s on 16 vCPUs (AMD EPYC)."]}}